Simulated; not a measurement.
{"step": "SiH2I2* → SiH2I* + I*", "covered_by": "Ni*, 9 in the cell, or 7.8 a nm²", "face": "NiSi(111)", "about": "Part of a network of reactions for the thermal atomic layer deposition of NiSi on itself. The slab was cut from the crystal at rev-vdW-DF2's lattice (a = 5.156, b = 3.364, c = 5.600 Å), and is 8.2 Å thick, with its lowest 57% of atoms held and Ni and Si outermost. In rev-vdW-DF2 it had the lowest surface energy, by only 1 to 3%, of 39 endings of 9 low-index faces that aren't polar, each in its smallest cell, at chemical potentials midway between those of the film's equilibria with its two neighbouring solids. In rev-vdW-DF2's tests of this slab with Cl, CO and an adatom, a finer k-mesh than the energies' moved an energy of adsorption by up to 0.01 eV (0.8%), a wider cell (where the site was the same) by 0.009 eV (0.7%), and more held layers by 0.03 eV (2.3%), where the percentages are of those energies' mean size.", "method": "Plane-wave PAW DFT in our DFT code. rev-vdW-DF2 made the structures and vibrations, from starts that learned potentials proposed, and r²SCAN+rVV10, optB88-vdW and RPBE are single points on those structures. optB88-vdW is close kin to rev-vdW-DF2, so their agreement shows little. RPBE has no dispersion, so it binds large fragments too weakly, to the slab and to each other. A star marks what is adsorbed. Energies are electronic, with no zero-point energy unless they say so. PET-MAD ran with D3 dispersion. The slab is Ni42Si48, with its lowest 51 atoms held, in a cell of 1.16 nm² by 25 Å, with a dipole correction. Its k-mesh is 2×2 shifted for structures and 3×3 shifted for energies, which are extrapolated from a Gaussian smearing of 0.2 eV. Each energy had a search for lower electronic states. rev-vdW-DF2's also tested for a magnet, and the other methods have spin only where it found one. But r²SCAN+rVV10, which favours magnets, was tried with spin on this layer in any case. In a bond or a structure the slab's atoms are marked (s) and the layer's (l), and z is from the slab's highest atom under the layer alone. Atoms count as bonded within 1.22 times the sum of their covalent radii plus 0.1 Å, and hollows of different stacking aren't told apart. Wavenumbers are with the slab held still, so by the reduced mass the stretch of a bond to one of its atoms is too low, by up to about half where that atom is much the lighter. The layer is held still too, so the stretch of a heavy atom's bond to one of its light atoms can be several times too low. The layer serves as the surface. Its atoms stay near their places in the lowest arrangement found in which all touch the slab, and none of the slab's moves by over about 1.8 Å. Each energy is taken against that layer alone. Whatever the equation names is added to the whole layer. Whether such a layer would form, or last at a process's temperature, isn't tested here. Each reactant and product is at its lowest found, in a cell of its own with the whole layer.", "the_layer_alone_in_rev-vdW-DF2": {"copies_by_their_bonds": {"Ni to 1 Ni and 3 Si": 6, "Ni to 2 Ni and 3 Si": 3}, "contacts_of_bonding_length_between_copies": {"Ni–Ni": 9}}, "search": "The learned potential PET-MAD began 18 scans and 40 guesses with the bonds half made, and refined the lowest. Another search began from a low pose of SiH2I2* that DFT had relaxed. DFT tried only the lowest few paths, and a lower one may exist. Moves between sites are taken to be faster than the step.", "known_errors": ["Against 15 barriers of small molecules on Ru, Rh, Ir and NiAl, derived from measurements (three are those of functionals that match molecular beams, one of them RPBE), the mean absolute error was 0.41 eV (46% of the mean size) in rev-vdW-DF2, 0.50 (55%) in r²SCAN+rVV10, 0.35 (39%) in optB88-vdW and 0.16 (18%) in RPBE. On average rev-vdW-DF2 put the 7 from the gas 0.56 eV (77%) too low, the 5 splittings on the surface 0.29 eV (31%) too low and the 3 recombinations 0.28 eV (22%) too high. In rev-vdW-DF2, 29 differences between them of over 0.2 eV (0.87 on average) were 58% off, and 86% had the right sign. So rev-vdW-DF2 missed our pass mark (0.2 eV and 25%, with differences under 50% off and 85% right in sign). RPBE met it. Trends between faces are barely tested. No measured case had a halogen, a precursor or a large ligand, or was on Mo or a silicide.", "That check is of clean faces. Among spectators only two values were checked, water's binding among O on Ru and CO's barrier to burning among O on Rh (with 0.44 of a layer, against the measured 0.5), and the mean absolute error was 0.18 eV (20% of the mean size) in rev-vdW-DF2, 0.33 (37%) in r²SCAN+rVV10, 0.18 (21%) in optB88-vdW and 0.27 (30%) in RPBE. These are too few for a pass.", "A lower arrangement may exist. A fragment that is no step's reactant has seldom had such a start.", "Of 161 random states and tops on covered faces, a search twice as long from another seed found one lower by over 0.1 eV for 29 (18%), by 1.12 eV at most, and only a higher one for 25. It found one for 1 of the 2 that had none.", "In 14 random cases with no spin in the narrower cells, VASP's r²SCAN+rVV10 gave the saddles' heights over their two ends within 0.008 eV of this program's on average (1.0% of their mean size), and 0.04 eV at worst."], "outcome": "On the lowest proposed path DFT couldn't converge this step's saddle, so the barrier is only an estimate, which may be too high or too low. The top is no stationary point: DFT relaxed it with its reacting coordinates held where PET-MAD's path was highest, and with springs on any other bond within the adsorbate that was about to part. ", "in_rev-vdW-DF2": {"apart": {"SiH2I2*": "I to 2 Ni (×2); Si to 2 Ni", "I*": "I to 2 Ni", "SiH2I*": "Si to 2 Ni; I to 2 Ni"}, "at_the_top": {"bonds_to_the_slab_Å": {"I1–Ni(l)": [2.52, 2.65], "Si2–Ni(l)": [2.3, 2.3], "I5–Ni(l)": [2.52, 2.71]}, "own_bonds_Å": {"I1–Si2": 2.89, "Si2–H3": 1.5, "Si2–H4": 1.5, "Si2–I5": 3.0}, "bader_charge_e": -0.12, "bader_charges_e": {"I1": -0.25, "Si2": 1.62, "H3": -0.63, "H4": -0.63, "I5": -0.24}, "work_function_eV": {"the_layer_alone": 4.85, "with_it": 4.75}, "wavenumbers_cm-1": "30 35 50 58 84 118 121 204 293 416 595 663 887 2120 2138", "structure_Å": "I1 0.00 0.00 2.78; Si2 1.35 2.56 2.86; H3 2.19 2.05 3.99; H4 0.18 3.30 3.44; I5 2.62 5.28 2.84; Ni(l) 0.72 1.65 0.85; Ni(l) 0.43 -0.86 0.45; Ni(l) 2.65 3.21 1.09; Ni(l) 2.09 5.48 0.39"}}, "notes": ["On the clean face's lowest proposed path DFT found no saddle, as it only falls towards the products, so there is no top to compare.", "Past the top further bonds part, to give SiH2* + 2 I*, so the path doesn't end at the equation's products."], "doubts": ["Some of these results are doubtful; see the notes after them."], "notes_on_the_results": {"doubts": ["SiH2I2* moves distant atoms of the slab or the layer by up to 0.57 Å, so its energy may include a change of the face itself.", "In rev-vdW-DF2 2 of 5 starts of SiH2I2* didn't stay as they were. The lowest of those became SiHI* + H* + I*, 0.39 eV above the given state, which may be short-lived.", "On PET-MAD 94 of 112 starts of SiH2I2* broke up, so it may split as it lands. Its state is only the lowest that stayed whole."]}, "run_times": ["a search for a fragment's layers with the learned potential PET-MAD (117 atoms): 2,787 s on 16 vCPUs (AMD EPYC).", "anneals by molecular dynamics, and relaxations with a learned potential, and not DFT (99 atoms): 106 s on one shared H100.", "relaxations with a learned potential, and not DFT (99 atoms): 1 s on one shared H100.", "rev-vdW-DF2 relaxation of a slab in our DFT code, 4 runs (99 atoms): 80 to 168 s each on 16 vCPUs (AMD EPYC).", "rev-vdW-DF2 single point on a slab in our DFT code, with a search for lower electronic states, 3 runs (99 to 104 atoms): 52 to 388 s each on 16 vCPUs (AMD EPYC, Intel Xeon).", "a search for a fragment's poses with the learned potential PET-MAD (104 atoms): 1,445 s on 16 vCPUs (Intel Xeon).", "a search for a step's saddles with the learned potential PET-MAD, 2 runs (104 atoms): 536 to 1,234 s each on 16 vCPUs (AMD EPYC, Intel Xeon).", "rev-vdW-DF2 search for a saddle and its ends in our DFT code, with the learned potential PET-MAD choosing the steps, 2 runs (104 atoms): 1,730 to 2,340 s each on 16 vCPUs (Intel Xeon).", "r²SCAN+rVV10 single point on a slab in our DFT code, with a search for lower electronic states, 3 runs (99 to 104 atoms): 136 to 546 s each on 16 vCPUs (AMD EPYC, Intel Xeon).", "optB88-vdW single point on a slab in our DFT code, with a search for lower electronic states, 2 runs (99 to 104 atoms): 50 to 61 s each on 16 vCPUs (AMD EPYC).", "RPBE single point on a slab in our DFT code, with a search for lower electronic states, 2 runs (99 to 104 atoms): 59 to 71 s each on 16 vCPUs (AMD EPYC).", "r²SCAN+rVV10 single point on a slab in our DFT code, with a search for lower electronic states (104 atoms): 331 s on 32 vCPUs (AMD EPYC).", "rev-vdW-DF2 force constants of an adsorbate by finite differences in our DFT code (104 atoms): 577 s on 16 vCPUs (Intel Xeon)."]}